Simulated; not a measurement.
{"formula": "YNiAl2", "space_group": "Cmcm", "property": "orbital make-up of the electronic states", "method": {"name": "r²SCAN, with Löwdin's projections of the states", "program": "our DFT code", "known_error": "In our tests on 61 crystals, our DFT code and VASP agreed within 0.05 eV on a centre and 1 point on a share nine times in ten, but another choice of orbitals often changes a share by 10 to 60% of itself, and typically moves a centre by 0.1 eV, or by 0.3 for an early metal's d and 0.7 for a metal's p."}, "notes": ["Our DFT code projects the states on free atoms' orbitals, made orthogonal by Löwdin's method, and our own script averages over energy, so counts and shares are approximate.", "A shell's centre is the mean energy of the middle 80% of its filled states, over all its element's atoms, and its marks are the means around their 10% and 90% points. Its count includes its share of the bonds, so a formally empty shell has one too.", "Energies are from the Fermi level, and states are counted down to −12 eV, or −17 for Y 4d and Al 3p. A shell may have gaps between its marks, so its centre is a mean and needn't be a level. Weight in a distant band can pull a mark far out, and the centre too.", "Densities of states are of both spins, and are converged to about 5%, except beside narrow peaks and in dips. Those at the Fermi level are averaged over about 0.1 eV, so beside a steep edge they take in its tail.", "The rest of the states lies in shells that aren't named, such as most elements' outer s, or in no orbital, as between the atoms. Most metals' empty p shells aren't projected on, so their neighbours' counts and shares take in part of that weight.", "The d shell of Y is wide enough to take in part of the neighbours' states, so its weight in the filled states and at the Fermi level can be too high."], "values": {"filled_shells": {"Y 4d": {"electrons_per_atom": 2.1, "centre_eV": -2.14, "lower_mark_eV": -5.6, "upper_mark_eV": -0.3}, "Ni 3d": {"electrons_per_atom": 8.9, "centre_eV": -2.17, "lower_mark_eV": -3.2, "upper_mark_eV": -1.2}, "Al 3p": {"electrons_per_atom": 2.3, "centre_eV": -2.83, "lower_mark_eV": -6.4, "upper_mark_eV": -0.5}}, "states_at_the_fermi_level_per_eV_per_atom": 0.38, "mean_states_per_eV_per_atom_in_ranges_from_the_fermi_level": {"−1.5 to 0 eV": 0.68, "−0.3 to 0 eV": 0.52, "0 to 0.3 eV": 0.31, "0 to 1.5 eV": 0.47}, "shares_at_the_fermi_level_percent": {"Y 4d": 39, "Al 3p": 34, "Ni 3d": 17, "the rest": 10}, "states_at_the_fermi_level_per_eV_per_atom_of_its_element": {"Y 4d": 0.6, "Ni 3d": 0.25, "Al 3p": 0.26}}, "structure": {"cell": {"a": 4.03, "b": 10.294, "c": 6.836}, "sites": [["Y", "4c", 0, 0.0595, 0.25], ["Ni", "4c", 0, 0.7842, 0.25], ["Al", "8f", 0, 0.3383, 0.0554]], "relaxed_in": "r²SCAN", "starting_structure": "a calculated one from the Materials Project"}, "ground_state": {"method": "r²SCAN", "program": "our DFT code", "energy_above_hull_meV_per_atom": 0, "magnetic_order": "none"}, "notes_on_the_results": {"notes": ["Within 1.5 eV of the Fermi level the density of states, per eV and atom and averaged over about 0.1 eV, is highest (0.97) at +1.30 eV. Within 1.5 eV of the Fermi level it is lowest (0.22) at +0.50 eV."]}, "run_times": {"this_property": ["Our DFT code, r²SCAN single point with density of states (8 atoms, 500 k-points, 3,240-point k-mesh for the density of states): 22 s on 16 vCPUs (Intel Xeon)."]}}